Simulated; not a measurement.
{"formula": "Cs3BiO3", "space_group": "P2_13", "property": "Bader charges", "method": {"name": "r²SCAN+rVV10, with Bader's analysis of the density", "program": "our DFT code", "known_error": "In our tests on over 100 crystals, our DFT code's and VASP's mean charges of an element differed by 0.01 e in the median, and by about 0.3 e at most, in perchlorates, where our DFT code's match a calculation with all the electrons."}, "notes": ["A Bader charge is not an oxidation state: in a salt it's usually smaller, and in an alloy it also counts how the atoms share the space.", "Our own script averages the atoms' charges, and gives any maximum of the density on a bond between two like atoms of a non-metal or metalloid to those atoms.", "The values leave out spin–orbit coupling.", "The remaining notes are on the crystal's structure and ground state.", "Without spin–orbit coupling, a wide gap in r²SCAN+rVV10 of an oxide of Bi is typically within about 10% of the measured edge of absorption."], "caution": "The crystal's structure or ground state is in some doubt; see the notes after the results.", "values": {"mean_charges_e": {"Cs": 0.81, "Bi": 1.46, "O": -1.29}, "mean_basin_volumes_Å3": {"Cs": 35.1, "Bi": 30.6, "O": 18.0}}, "structure": {"cell": {"a": 9.126}, "sites": [["Cs", "4a", 0.0289, 0.0289, 0.0289], ["Cs", "4a", 0.532, 0.532, 0.532], ["Cs", "4a", 0.7716, 0.7716, 0.7716], ["Bi", "4a", 0.2607, 0.2607, 0.2607], ["O", "12b", 0.0385, 0.255, 0.2979]], "relaxed_in": "r²SCAN+rVV10", "starting_structure": "a calculated one from the Materials Project"}, "ground_state": {"method": "r²SCAN+rVV10", "program": "our DFT code", "energy_above_hull_meV_per_atom": 0, "magnetic_order": "none"}, "notes_on_the_results": {"notes": ["The remaining notes are on the crystal's structure and ground state.", "Learned potentials relaxed some other structures of this formula and put them higher, and DFT didn't calculate them, so one may still be lower."]}, "run_times": {"this_property": ["Our DFT code, r²SCAN+rVV10 single point with Bader charges (28 atoms, 54 k-points): 22 s on 16 vCPUs (AMD EPYC)."]}}